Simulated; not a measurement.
{"property": "core-level binding energies and their shifts (XPS)", "surface": "amorphous Si₃N₄ with 4.3 NH₂ and 4.3 NH per nm²", "species": "Zr(NMe2)4 (tetrakis(dimethylamido)zirconium), adsorbed whole. Its Zr is bonded to 1 N of the surface; 1 of its N is bonded to 1 Si of the surface. Within the slab 2 Si–N bonds opened and 1 Si–N bond formed.", "structure_from": "r²SCAN+rVV10 in our DFT code relaxed it, after a search with a learned potential. It's the lowest structure found in which the adsorbate stays whole, and its reactions, which may lead lower, weren't searched for. In that functional it lies at -1.80 eV from the clean slab and the free adsorbate.", "series": ["Core levels after adsorption of compounds of Zr on amorphous Si₃N₄ with 4.3 NH₂ and 4.3 NH per nm², changing the ligands", "Core levels after adsorption of the compounds M(NMe2)4 on amorphous Si₃N₄ with 4.3 NH₂ and 4.3 NH per nm², changing the central atom M"], "slab": "The slab was cut from a glass that learned NEP potentials quenched from the melt, and that r²SCAN+rVV10 relaxed to zero stress. Its lower part is held, and the cut bonds there are capped with H. The learned PET-MAD-S 1.6 annealed both the glass and the slab's top, and r²SCAN+rVV10 then chose among several forms. Here its cell has 31 Si, 50 N, 52 H, Zr and 8 C in all, on 1.16 nm², which makes 0.86 of the added species per nm². This is one patch of 1.2 nm² of one glass, whose sites differ from each other and from other patches'. Its top has tetrahedra that share an edge, which may be unusually reactive. The clean face is metastable, as a rearranged form of a slab of 105 atoms lies about 2.9 eV lower in r²SCAN+rVV10.", "definition": "A binding energy is the energy that takes one electron out of that atom's core shell, with the other electrons relaxed and the nuclei held, as in the main line of an X-ray photoelectron spectrum (XPS). It counts from the clean face's vacuum level, with the substrate's own lines held where they are on the clean face, as spectra are aligned in practice. A measured spectrum counts from the sample's Fermi level, and so lies several eV lower, so it's the distances between the lines here, the substrate's included, that compare with one. A shift is this line less the other, so that a positive one is a higher binding energy. Its initial-state part is the change in the depth of the shell's Kohn–Sham level without a hole, and its final-state part is the rest, which is negative where the hole is better screened. Satellites, multiplets and vibrations are left out.", "method": "Plane-wave PAW DFT in VASP 6.6.1, in r²SCAN, HSE06 and PBEsol, all on that one structure, with a cutoff of 450 eV, real-space projectors, Gaussian smearing of 0.05 eV, the Γ point, and the Coulomb kernel cut off across the vacuum. The PAW files are Si_GW, N_GW, H, Zr_sv and C. Each energy is the difference of two self-consistent total energies, with and without the hole (ΔSCF). The hole is spherical and has no spin, and the rest of the core is frozen. The runs have no spin. The electron leaves the slab. Our own classical correction turns the thin slab, with a hole in every cell, into a thick solid with one hole. It treats the hole as a charge in a layered dielectric (after Komsa and Pasquarello, Phys. Rev. Lett. 110, 095505, 2013), whose permittivity is the slab's own answer to a field in r²SCAN. With a hole the bands' fillings are held, with few or no empty bands, so VASP's warnings of too few bands and of their order are expected. The energy is minimised until a step gains under 3 meV, or for at most 16 steps (twice, if those still gain over 30), in PBEsol from the ground state's orbitals, and then in each other functional from the last one's. That aims at the state which grows out of the ground state, though where the hole pulls an empty level down, electrons can drift into it. Charges are Bader's, from critic2, and count the hole's own. They're only a rough guide to a shift, since a hole makes its atom's basin swell, and the border between two atoms of one element moves easily. So a species' gain of Bader electrons overstates what the hole draws from the slab, most of all where its atom is bonded to the surface. A bond here is a distance within about 0.4 Å of the sum of two covalent radii.", "scale": "The calculation gives only differences, so each functional is made to match one measured line of each element, which no shift depends on: Zr 3d5/2 at 178.8 eV from the Fermi level in zirconium (as given by the X-Ray Data Booklet), with HSE06 made to match r²SCAN on ZrCl4 gas instead; N 1s at 405.52 eV in NH3 gas (as given by Jana and Herbert, 2023); C 1s at 290.84 eV in CH4 gas (as given by Wang and Chong, 2025); Si 2p3/2 at 107.1 eV in SiH4 gas (our estimate from the 107.3 eV that Ozaki et al., 2016 give for Si 2p, which we take for the doublet's centre). ", "known_errors": "Our lab check was on OH, water and small molecules on oxides, half of them on TiO₂. r²SCAN missed 14 measured shifts between two lines of one element in one sample by 0.30 eV on average, or 11% of their mean size (HSE06 by 0.31 eV and PBEsol by 0.29 eV), and by 1.1 at most, and had the right sign in 14 of the 14 of 0.2 eV or more. It missed 4 distances between lines of unlike elements by 0.34 eV on average, or 0.16% (HSE06 by 0.26 eV and PBEsol by 0.53 eV), and by 0.5 at most. That met our own marks. It had no case like this one, with such a species on this sort of substrate, so these values' errors may be larger. A transition metal's own line in a compound is less sure: r²SCAN missed 6 measured shifts of Ti, Cr, Fe and Co between gases by 0.45 eV on average, or 18% (HSE06 by 0.30 eV). The scale of Zr is set in a metallic crystal, and carries over to other materials less well. On such scales r²SCAN's binding energies of gases were off from measurements by -0.1 to +0.1 eV for Sn, -1.2 to -0.3 eV for Ti, -1.1 to -0.3 eV for Cr, +0.3 to +0.4 eV for Fe and +0.2 to +0.9 eV for Co (at most 0.3%), and no other element was tested. A distance between such a line and another element's has that error too, and shifts between like compounds should be surer. On the molecules by which we chose the PAW files, r²SCAN's shifts differed on average from those of all-electron PySCF, whose whole core relaxes, by 0.05 eV for Zr (2%; 4 molecules; 0.05 eV in the final-state part alone), 0.04 eV for N (1%; 8 molecules; 0.02 eV in the final-state part alone), 0.05 eV for C (1%; 10 molecules; 0.03 eV in the final-state part alone) and 0.18 eV for Si (7%; 6 molecules; 0.11 eV in the final-state part alone). In tests on a few insulators and semiconductors, a line moved by 0.03 eV on average and 0.16 at most with the holes twice as far apart, at the same coverage (21 holes, in PBEsol); by 0.03 eV on average and 0.10 at most with a thicker slab (9 holes, in PBEsol); by 0.01 eV on average and 0.08 at most with a finer k-mesh (15 holes, in PBEsol); by 0.03 eV on average and 0.13 at most with a cutoff of 600 eV and exact projectors (9 holes, in r²SCAN). Between our thin slabs of one compound, the distance of the substrate's own lines from each other varies by up to about 0.4 eV (0.7 in SrTiO₃). No shift of a surface species from a free molecule was checked against measurements, and such a one also has the error of the face's vacuum level. The lines are for this coverage, and include the field of the species in the other cells. In three PBEsol tests outside metals, a quarter of the coverage moved a line by 0.14 to 0.37 eV, or 14 to 27% of the species' change to the vacuum level. A line also depends on its structure: bonds 0.02 Å shorter moved one molecule's Hf 4f by 0.22 eV.", "doubts_on_the_structure": ["It counts as whole, but has 1 Zr–N bond stretched by over 18%, and so has gone part of the way to a reaction."], "not_calculated": "The lines of 1 further sort of atom in or beside the species.", "substrate": {"about": "Its own lines are of a hole on one atom near the clean slab's middle, which is only 5 Å under its outermost atoms, moved by their initial-state shifts to the mean of that element's atoms there.", "binding_energy_eV": {"Si 2p3/2": {"r²SCAN": 105.23, "HSE06": 105.27, "PBEsol": 105.11}, "N 1s": {"r²SCAN": 401.02, "HSE06": 401.07, "PBEsol": 401.17}}, "standard_deviation_of_those_atoms'_levels_in_r²SCAN_eV": {"Si": 0.29, "N": 0.36}, "electronic_permittivity_in_the_slab's_middle_in_r²SCAN": 4.1, "change_of_the_vacuum_level_from_the_clean_face's_in_r²SCAN_eV": -0.1}, "lines": [{"line": "Zr 3d5/2", "atom": "Zr1", "which_is": "Zr in Zr(NMe2)4, bonded to 4 N, and to N of the surface", "atoms_like_it_with_itself": 1, "bond_lengths_ang": {"N": [2.04, 2.05, 2.08, 2.45], "surface N": [2.39]}, "height_over_the_clean_face's_outermost_heavy_atom_ang": 1.5, "binding_energy_eV": {"r²SCAN": 184.98, "HSE06": 184.99, "PBEsol": 184.63}, "shifts": [{"from": "free Zr(NMe2)4's Zr bonded to 4 N", "eV": {"r²SCAN": -0.24, "HSE06": -0.23, "PBEsol": -0.31}, "initial-state_part_in_r²SCAN_eV": 0.66, "final-state_part_in_r²SCAN_eV": -0.9}], "in_r²SCAN": {"bader_charge_without_and_with_the_hole_e": [2.35, 2.25], "species'_gain_of_bader_electrons_with_the_hole": 0.18, "correction_for_the_hole's_images_already_included_eV": 2.93}}, {"line": "N 1s", "atom": "N2", "which_is": "N in Zr(NMe2)4, bonded to 2 C and Zr, and to Si of the surface", "atoms_like_it_with_itself": 1, "bond_lengths_ang": {"C": [1.47, 1.48], "Zr": [2.45], "surface Si": [1.82]}, "height_over_the_clean_face's_outermost_heavy_atom_ang": 0.4, "binding_energy_eV": {"r²SCAN": 403.46, "HSE06": 403.56, "PBEsol": 403.54}, "shifts": [{"from": "the substrate's own line", "eV": {"r²SCAN": 2.44, "HSE06": 2.49, "PBEsol": 2.37}, "initial-state_part_in_r²SCAN_eV": 2.27, "final-state_part_in_r²SCAN_eV": 0.17}, {"from": "free Zr(NMe2)4's N bonded to 2 C and Zr", "eV": {"r²SCAN": 0.61, "HSE06": 0.68, "PBEsol": 0.52}, "initial-state_part_in_r²SCAN_eV": 1.46, "final-state_part_in_r²SCAN_eV": -0.85}], "in_r²SCAN": {"bader_charge_without_and_with_the_hole_e": [-1.5, -1.33], "species'_gain_of_bader_electrons_with_the_hole": 0.17, "correction_for_the_hole's_images_already_included_eV": 2.75}}, {"line": "C 1s", "atom": "C3", "which_is": "C in Zr(NMe2)4, bonded to 3 H and N", "atoms_like_it_with_itself": 1, "bond_lengths_ang": {"H": [1.09, 1.1, 1.1], "N": [1.46]}, "height_over_the_clean_face's_outermost_heavy_atom_ang": 0.5, "binding_energy_eV": {"r²SCAN": 289.1, "HSE06": 289.12, "PBEsol": 289.04}, "shifts": [{"from": "free Zr(NMe2)4's C bonded to 3 H and N (the mean of 8 such atoms, at 290.89 eV in r²SCAN, which lie from 290.81 to 290.98)", "eV": {"r²SCAN": -1.79, "HSE06": -1.79, "PBEsol": -1.83}, "initial-state_part_in_r²SCAN_eV": -0.64, "final-state_part_in_r²SCAN_eV": -1.15}], "in_r²SCAN": {"bader_charge_without_and_with_the_hole_e": [0.33, -0.78], "species'_gain_of_bader_electrons_with_the_hole": 0.1, "correction_for_the_hole's_images_already_included_eV": 2.8}}, {"line": "C 1s", "atom": "C4", "which_is": "C in Zr(NMe2)4, bonded to 3 H and N", "atoms_like_it_with_itself": 7, "bond_lengths_ang": {"H": [1.09, 1.1, 1.1], "N": [1.45]}, "height_over_the_clean_face's_outermost_heavy_atom_ang": 2.0, "binding_energy_eV": {"r²SCAN": 290.13, "HSE06": 290.15, "PBEsol": 290.08}, "shifts": [{"from": "free Zr(NMe2)4's C bonded to 3 H and N (the mean of 8 such atoms, at 290.89 eV in r²SCAN, which lie from 290.81 to 290.98)", "eV": {"r²SCAN": -0.76, "HSE06": -0.76, "PBEsol": -0.79}, "initial-state_part_in_r²SCAN_eV": 0.14, "final-state_part_in_r²SCAN_eV": -0.9}], "in_r²SCAN": {"bader_charge_without_and_with_the_hole_e": [0.33, -0.74], "species'_gain_of_bader_electrons_with_the_hole": 0.09, "range_of_the_like_atoms'_initial-state_shifts_from_this_one_eV": [-0.31, 0.43], "correction_for_the_hole's_images_already_included_eV": 2.93}}, {"line": "N 1s", "atom": "N5", "which_is": "N in Zr(NMe2)4, bonded to 2 C and Zr", "atoms_like_it_with_itself": 3, "bond_lengths_ang": {"C": [1.45, 1.45], "Zr": [2.08]}, "height_over_the_clean_face's_outermost_heavy_atom_ang": 3.3, "binding_energy_eV": {"r²SCAN": 402.21, "HSE06": 402.24, "PBEsol": 402.37}, "shifts": [{"from": "the substrate's own line", "eV": {"r²SCAN": 1.19, "HSE06": 1.17, "PBEsol": 1.2}, "initial-state_part_in_r²SCAN_eV": 0.98, "final-state_part_in_r²SCAN_eV": 0.21}, {"from": "free Zr(NMe2)4's N bonded to 2 C and Zr", "eV": {"r²SCAN": -0.64, "HSE06": -0.63, "PBEsol": -0.65}, "initial-state_part_in_r²SCAN_eV": 0.18, "final-state_part_in_r²SCAN_eV": -0.82}], "in_r²SCAN": {"bader_charge_without_and_with_the_hole_e": [-1.28, -1.21], "species'_gain_of_bader_electrons_with_the_hole": 0.14, "range_of_the_like_atoms'_initial-state_shifts_from_this_one_eV": [-0.02, 0.24], "correction_for_the_hole's_images_already_included_eV": 3.07}}, {"line": "Si 2p3/2", "atom": "Si6", "which_is": "surface Si bonded to 3 N, and to N of the species", "atoms_like_it_with_itself": 1, "bond_lengths_ang": {"N": [1.71, 1.72, 1.75], "species N": [1.82]}, "height_over_the_clean_face's_outermost_heavy_atom_ang": -1.3, "binding_energy_eV": {"r²SCAN": 105.93, "HSE06": 106.02, "PBEsol": 105.75}, "shifts": [{"from": "the substrate's own line", "eV": {"r²SCAN": 0.7, "HSE06": 0.75, "PBEsol": 0.64}, "initial-state_part_in_r²SCAN_eV": 0.63, "final-state_part_in_r²SCAN_eV": 0.07}], "in_r²SCAN": {"bader_charge_without_and_with_the_hole_e": [3.06, 2.96], "correction_for_the_hole's_images_already_included_eV": 2.6}}, {"line": "N 1s", "atom": "N7", "which_is": "surface N bonded to 2 H and Si, and to Zr of the species", "atoms_like_it_with_itself": 1, "bond_lengths_ang": {"H": [1.02, 1.05], "Si": [1.75], "species Zr": [2.39]}, "hydrogen_bonds": ["donated to N, 2.05 Å from the H", "donated to N, 1.78 Å from the H"], "height_over_the_clean_face's_outermost_heavy_atom_ang": -0.8, "binding_energy_eV": {"r²SCAN": 402.35, "HSE06": 402.46, "PBEsol": 402.33}, "shifts": [{"from": "the substrate's own line", "eV": {"r²SCAN": 1.33, "HSE06": 1.39, "PBEsol": 1.16}, "initial-state_part_in_r²SCAN_eV": 0.96, "final-state_part_in_r²SCAN_eV": 0.37}], "in_r²SCAN": {"bader_charge_without_and_with_the_hole_e": [-1.76, -1.54], "correction_for_the_hole's_images_already_included_eV": 2.65}}, {"line": "Si 2p3/2", "atom": "Si8", "which_is": "surface Si bonded to 4 N", "atoms_like_it_with_itself": 1, "bond_lengths_ang": {"N": [1.73, 1.73, 1.74, 1.78]}, "height_over_the_clean_face's_outermost_heavy_atom_ang": -3.6, "binding_energy_eV": {"r²SCAN": 105.32, "HSE06": 105.39, "PBEsol": 105.18}, "shifts": [{"from": "the substrate's own line", "eV": {"r²SCAN": 0.09, "HSE06": 0.12, "PBEsol": 0.07}, "initial-state_part_in_r²SCAN_eV": 0.16, "final-state_part_in_r²SCAN_eV": -0.07}], "in_r²SCAN": {"bader_charge_without_and_with_the_hole_e": [3.06, 2.98], "correction_for_the_hole's_images_already_included_eV": 2.44}}, {"line": "N 1s", "atom": "N9", "which_is": "surface N bonded to 3 Si", "atoms_like_it_with_itself": 1, "bond_lengths_ang": {"Si": [1.73, 1.78, 1.82]}, "height_over_the_clean_face's_outermost_heavy_atom_ang": -3.7, "binding_energy_eV": {"r²SCAN": 401.23, "HSE06": 401.29, "PBEsol": 401.34}, "shifts": [{"from": "the substrate's own line", "eV": {"r²SCAN": 0.21, "HSE06": 0.22, "PBEsol": 0.17}, "initial-state_part_in_r²SCAN_eV": 0.46, "final-state_part_in_r²SCAN_eV": -0.25}], "in_r²SCAN": {"bader_charge_without_and_with_the_hole_e": [-2.29, -1.72], "correction_for_the_hole's_images_already_included_eV": 2.44}}], "agreement_of_the_functionals": {"shifts_whose_sign_they_agree_on": 10, "shifts_whose_sign_they_disagree_on": 0, "other_shifts_within_0.1_eV_of_zero_in_one_or_more": 1, "their_mean_span": "0.08 eV, or 9% of the shifts' mean size"}, "clean_face's_top_atoms'_binding_energies_in_r²SCAN_eV": ["N bonded to 2 H and Si, 1.0 Å deep: 402.50", "Si bonded to 4 N, 2.6 Å deep: 105.38", "N bonded to H and 2 Si, 2.2 Å deep: 401.38", "N bonded to 3 Si, 3.2 Å deep: 400.43", "N bonded to 3 Si, 3.0 Å deep: 401.13"], "structure": {"about": "In Å, with z along the outward normal. The atoms with lines are numbered, and the rest of the species and the slab's nearest atoms follow.", "cell_ang": [[10.728, 0.0, 0.0], [0.593, 10.854, 0.0], [0.0, 0.0, 25.0]], "atoms": ["Zr1 0.00 0.00 0.00", "N2 -0.05 -2.16 -1.15", "C3 -1.22 2.60 -1.00", "C4 2.05 2.25 0.46", "N5 -0.64 -0.95 1.73", "Si6 0.20 -1.53 -2.84", "N7 0.47 0.13 -2.34", "Si8 2.02 -2.24 -5.09", "N9 2.38 -0.50 -5.17", "C -1.13 -3.09 -0.75", "C 1.22 -2.69 -0.60", "H -0.99 -4.07 -1.22", "H -1.10 -3.20 0.33", "H -2.10 -2.71 -1.07", "H 1.13 -2.76 0.49", "H 2.06 -2.04 -0.85", "H 1.46 -3.68 -1.00", "C -2.55 1.70 0.77", "N -1.41 1.47 -0.10", "H -3.47 1.85 0.19", "H -2.69 0.87 1.46", "H -2.40 2.61 1.37", "H -0.33 2.50 -1.62", "H -1.10 3.53 -0.42", "H -2.09 2.72 -1.67", "C -1.96 -1.51 1.97", "C 0.18 -1.13 2.91", "H -2.59 -1.42 1.08", "H -2.47 -0.99 2.79", "H -1.93 -2.57 2.24", "H 1.16 -0.67 2.78", "H -0.28 -0.67 3.80", "H 0.33 -2.20 3.15", "C 2.99 0.11 0.95", "N 1.80 0.82 0.53", "H 2.81 -0.96 1.01", "H 3.83 0.27 0.25", "H 3.33 0.45 1.94", "H 1.14 2.79 0.20", "H 2.41 2.64 1.42", "H 2.82 2.49 -0.30", "H -0.16 0.77 -2.83", "H 1.45 0.45 -2.49", "N 1.55 -2.39 -3.44", "N -1.17 -1.52 -3.89", "Si 1.86 0.34 -6.59", "N 0.73 -2.83 -6.07", "N 3.29 -3.05 -5.96", "Si 3.84 0.02 -4.22", "H 1.91 -3.31 -3.07", "H -0.29 -5.82 -2.25", "H -4.67 1.62 -1.68", "H 0.91 -6.69 -1.53", "N -3.47 -2.79 -2.98", "H 3.30 -0.33 -1.99", "N -4.34 2.25 -2.40", "N -1.10 -4.28 -3.65", "N 0.48 -6.45 -2.41", "H 3.76 1.21 -2.22", "H -0.12 -4.00 -3.63", "H -4.08 -0.55 -0.93", "N 3.40 0.62 -7.37", "H -5.37 -1.56 -0.96", "H -0.13 0.93 -4.85", "Si 1.01 -2.19 -7.65"]}, "run_times": ["the ground state of a slab in VASP, in PBEsol and then r²SCAN and then HSE06, with its answer to a field (142 atoms): 1,070 s on 16 vCPUs (AMD EPYC).", "a core hole of a slab in VASP, in PBEsol and then r²SCAN and then HSE06, 9 runs (142 atoms): 482 to 708 s each on 16 vCPUs (AMD EPYC, Intel Xeon)."]}